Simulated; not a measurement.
{"material": "amorphous SiO₂/largely crystalline HfO₂ with an oxide layer of 75% Tc and 25% Nb", "family": "dipole layers between amorphous silica and largely crystalline hafnia", "design": {"dopant": "Nb", "codopant": "Tc", "share": 75}, "added_cations_1e14_per_cm2": {"Nb": 1.81, "Tc": 5.44}, "method": "Learned potentials made this structure. NEP89 quenched the two films, and PET-MAD relaxed them, and then, with every mass set to 25 u, melted the middle of the stack at 5000 K, held it at 3200 K for 4.5 ps, cooled it to 1400 K in 9 ps and then to 100 K, and relaxed it. r²SCAN at 500 eV (PAW, Γ point, dipole correction) then relaxed it for up to 12 steps, towards 0.12 eV/Å. Atoms tagged 0 stayed where the potentials put them, and those tagged 2 moved as one body. The undoped stacks' and crystalline oxides' values were calculated beforehand in the DFT code, with the same PAW files. A threshold shift is the vacuum step of a blank, which is the same stack with a layer of HfO₂, less this stack's. In trials with Tc alone, no chain of bonds joined the silica to the hafnia in 8 of 11 cells. The shift of such a cell is that of two separate faces with the oxide between them, and not of a bonded gate stack.", "check_against_measurements": "This method missed its check: for six elements, differences between mean shifts were 0.32 V off, where 0.25 was allowed and predicting no change gives 0.44. That supports a large change's direction, and not its size. The other quantities are unchecked. No measured shift was compared for Nb. No measured shift was compared for Tc.", "limits": "There is no silicon channel, gate metal or fixed charge, and the layer was put at the interface by hand. The potentials have no explicit long-range electrostatics. PET-MAD's energies favour large dipoles more than r²SCAN's do, so it probably exaggerates differences between layers. The slab's free faces can set its gap. The melt's height is fixed by an assumed volume for each oxide, which the added thickness mostly repeats.", "note": "This is one small glass. Its step scatters from glass to glass by 0.6 to 1.2 V, depending on the layer, so only the mean of many is a prediction. A state's shares are as the DFT code divides it among the atoms, and another division would give other shares.", "zero_of_the_shifts": "The blank only adds HfO₂ to HfO₂, which should shift nothing, yet its vacuum step lies 0.26 ± 0.05 V from that of the stack with no layer, for an unknown cause. So the zero of these shifts is unsure by about that much, and those from the blank were mostly more negative than the measured ones.", "r2SCAN": {"vacuum_step_hafnia_less_silica_eV": -1.575, "slab_gap_eV": 1.188, "highest_filled_state_shares": {"Si": 0.0, "O": 0.94, "Hf": 0.05, "Tc": 0.0, "Nb": 0.0}, "lowest_empty_state_shares": {"Si": 0.0, "O": 0.45, "Hf": 0.03, "Tc": 0.52, "Nb": 0.0}, "threshold_shift_V": 0.179, "largest_force_left_eV_per_angstrom": 0.184, "dopants": {"Nb": {"effective_coordination_number": 4.06, "oxygen_bond_angstrom": 1.868, "share_of_its_oxygens_on_Si": 0.12, "share_of_its_oxygens_on_Hf": 0.38}, "Tc": {"effective_coordination_number": 4.17, "oxygen_bond_angstrom": 1.747, "share_of_its_oxygens_on_Si": 0.04, "share_of_its_oxygens_on_Hf": 0.5}}, "Si_O_Si_bridges": 47, "oxygens_on_one_Si": 2, "O_O_bonds": 0}, "structure_from_the_learned_potentials": {"cell_angstrom": [10.5, 10.5, 32.0], "elements": "Si O O Si O O O O O O O O O O Si O O O O Si O Si O Si O O O Si O O Si O Si Si O O O O O Si O O Si Si Si Si Si O O O O O O Si Si O O O Si Si Si Si O O O O O O Si Si O O O O Hf O O Hf Hf O O Hf O O O O O Hf Hf O O Hf Hf O O Hf O O O O O Hf O O O Hf Hf Hf O O Hf O O O Hf O O O O O O O O Hf O Hf Hf Hf Hf O O O O O O O O Hf Hf Hf Hf O O O Tc Tc Tc O O O O Tc O O Tc O O O O Nb O O O Nb O O O O O O O O O O O O O Tc", "tags": "1001111100110100100000001010110110011001000101000001100100111100111110012212212222211111122211212111212122211212122211221122112121112212122211111111111111111111111111111111111111", "positions_angstrom": [[5.818, 4.556, 9.809], [6.033, 1.217, 6.508], [3.886, 8.082, 8.824], [3.463, 4.809, 11.954], [1.197, 1.406, 12.084], [0.206, 6.903, 12.123], [10.256, 0.263, 10.128], [6.416, 3.078, 9.372], [4.447, 2.524, 8.234], [1.002, 2.716, 5.471], [3.089, 3.294, 12.464], [7.651, 2.13, 11.472], [8.086, 0.843, 8.194], [1.464, 7.655, 9.944], [3.244, 1.565, 8.764], [6.092, 9.52, 8.04], [2.171, 5.441, 11.248], [9.304, 9.105, 8.242], [6.905, 5.936, 6.236], [1.547, 9.244, 6.075], [5.449, 5.414, 8.487], [9.769, 4.477, 8.704], [0.288, 3.91, 7.603], [2.596, 6.413, 6.198], [6.396, 0.041, 12.589], [10.462, 9.365, 5.796], [7.835, 10.112, 10.44], [6.982, 0.121, 7.21], [4.003, 5.891, 13.064], [4.58, 4.631, 10.807], [2.14, 1.703, 6.086], [7.469, 5.143, 15.885], [3.783, 7.364, 13.761], [4.805, 9.402, 9.011], [7.857, 9.764, 6.142], [9.1, 3.261, 9.529], [2.212, 7.706, 13.701], [8.753, 5.523, 8.013], [1.642, 5.239, 5.6], [2.756, 1.816, 11.848], [5.622, 3.816, 6.335], [9.032, 7.354, 6.179], [8.516, 5.862, 6.449], [7.722, 0.533, 11.794], [4.952, 2.414, 6.684], [0.093, 0.259, 11.767], [9.152, 8.893, 6.607], [4.192, 6.049, 6.178], [2.104, 0.169, 5.534], [2.278, 7.878, 5.493], [9.487, 4.816, 5.588], [2.868, 1.981, 10.241], [0.734, 9.4, 12.348], [5.515, 5.344, 6.851], [2.284, 7.912, 8.575], [5.103, 9.516, 10.595], [2.138, 6.531, 7.753], [2.01, 1.713, 7.722], [8.927, 10.347, 9.246], [0.709, 8.027, 13.198], [0.925, 6.335, 10.771], [7.707, 3.27, 10.347], [3.814, 0.082, 8.602], [1.738, 9.137, 7.678], [0.013, 5.402, 9.833], [9.16, 0.409, 12.548], [7.698, 3.389, 17.963], [3.785, 0.617, 12.299], [4.924, 9.941, 12.155], [0.465, 4.179, 6.013], [3.65, 2.209, 5.736], [4.577, 8.595, 13.016], [7.384, 10.089, 26.463], [2.136, 3.078, 26.48], [7.801, 8.254, 22.375], [2.137, 10.082, 26.468], [4.58, 6.575, 26.529], [2.35, 8.217, 22.394], [6.009, 3.078, 24.989], [9.824, 3.082, 26.526], [7.384, 3.085, 26.456], [0.764, 10.083, 24.996], [9.826, 6.585, 26.52], [8.801, 6.571, 22.288], [1.026, 10.014, 22.844], [8.836, 10.068, 22.659], [0.893, 3.225, 22.932], [4.987, 3.194, 21.11], [7.761, 4.904, 22.392], [2.136, 6.585, 26.479], [4.58, 3.073, 26.524], [0.766, 3.084, 25.005], [2.379, 4.909, 22.362], [3.433, 3.112, 22.611], [10.149, 4.832, 24.711], [5.105, 10.096, 21.088], [2.172, 8.33, 24.516], [3.069, 10.239, 18.757], [6.263, 10.185, 22.774], [3.8, 4.881, 20.806], [7.421, 8.332, 24.511], [7.232, 8.372, 18.971], [10.147, 8.334, 24.705], [3.632, 6.628, 22.549], [2.176, 4.835, 24.523], [8.679, 8.333, 26.093], [3.428, 1.325, 26.102], [7.689, 1.345, 22.426], [6.373, 4.866, 20.953], [7.422, 4.84, 24.507], [2.575, 1.243, 22.424], [4.579, 10.075, 26.527], [1.141, 6.556, 22.853], [9.825, 10.083, 26.519], [8.675, 1.333, 26.09], [7.419, 1.333, 24.505], [6.309, 3.017, 22.816], [6.332, 8.251, 20.973], [10.148, 1.336, 24.706], [4.893, 1.326, 24.705], [5.108, 5.3, 16.994], [8.712, 8.836, 20.413], [4.898, 4.829, 24.714], [3.428, 8.325, 26.102], [6.299, 6.559, 22.861], [5.088, 6.495, 21.084], [8.676, 4.832, 26.094], [10.254, 10.122, 21.187], [6.01, 10.079, 24.994], [8.947, 3.085, 22.804], [5.255, 2.96, 19.151], [0.188, 2.507, 18.586], [2.172, 1.338, 24.517], [4.896, 8.326, 24.711], [5.594, 1.227, 16.912], [7.386, 6.584, 26.472], [1.033, 1.461, 21.123], [0.767, 6.583, 25.002], [6.015, 6.579, 24.999], [3.431, 4.826, 26.107], [6.488, 1.589, 18.651], [3.574, 9.918, 22.513], [4.26, 7.257, 15.337], [1.214, 8.621, 20.679], [4.899, 6.944, 17.097], [8.402, 4.795, 17.212], [0.491, 3.823, 15.001], [10.311, 8.123, 14.57], [0.218, 0.627, 16.477], [8.416, 0.909, 18.054], [4.276, 2.435, 14.748], [10.16, 1.015, 18.012], [6.521, 1.354, 20.771], [5.653, 6.977, 18.985], [4.001, 1.441, 16.075], [3.391, 7.341, 17.942], [9.779, 3.634, 16.387], [6.11, 10.021, 19.083], [1.25, 2.349, 14.739], [10.162, 7.874, 16.503], [8.047, 5.993, 18.398], [8.774, 8.575, 17.464], [1.142, 8.288, 17.525], [2.366, 8.708, 19.062], [0.286, 10.292, 19.086], [4.007, 1.31, 20.966], [10.157, 4.243, 13.6], [9.101, 4.124, 20.672], [7.213, 4.819, 10.711], [6.309, 7.948, 16.892], [1.682, 4.986, 15.298], [2.864, 2.174, 17.084], [9.198, 1.476, 20.917], [3.741, 8.254, 20.521], [1.081, 4.181, 20.8], [3.448, 10.428, 15.549], [9.907, 6.09, 16.73], [10.306, 3.054, 21.4]]}, "structure_after_r2SCAN": {"cell_angstrom": [10.5, 10.5, 32.0], "elements": "Si O O Si O O O O O O O O O O Si O O O O Si O Si O Si O O O Si O O Si O Si Si O O O O O Si O O Si Si Si Si Si O O O O O O Si Si O O O Si Si Si Si O O O O O O Si Si O O O O Hf O O Hf Hf O O Hf O O O O O Hf Hf O O Hf Hf O O Hf O O O O O Hf O O O Hf Hf Hf O O Hf O O O Hf O O O O O O O O Hf O Hf Hf Hf Hf O O O O O O O O Hf Hf Hf Hf O O O Tc Tc Tc O O O O Tc O O Tc O O O O Nb O O O Nb O O O O O O O O O O O O O Tc", "tags": "1001111100110100100000001010110110011001000101000001100100111100111110012212212222211111122211212111212122211212122211221122112121112212122211111111111111111111111111111111111111", "positions_angstrom": [[5.833, 4.496, 9.757], [6.033, 1.217, 6.508], [3.886, 8.082, 8.824], [3.471, 4.745, 11.849], [1.193, 1.412, 12.098], [0.179, 6.875, 12.015], [10.251, 0.322, 10.09], [6.479, 3.05, 9.286], [4.447, 2.524, 8.234], [1.002, 2.716, 5.471], [3.076, 3.278, 12.455], [7.653, 2.105, 11.448], [8.086, 0.843, 8.194], [1.477, 7.661, 9.941], [3.244, 1.565, 8.764], [6.092, 9.52, 8.04], [2.191, 5.407, 11.156], [9.304, 9.105, 8.242], [6.905, 5.936, 6.236], [1.547, 9.244, 6.075], [5.449, 5.414, 8.487], [9.769, 4.477, 8.704], [0.288, 3.91, 7.603], [2.596, 6.413, 6.198], [6.409, 0.034, 12.586], [10.462, 9.365, 5.796], [7.855, 10.089, 10.432], [6.982, 0.121, 7.21], [4.054, 5.859, 12.897], [4.568, 4.466, 10.717], [2.14, 1.703, 6.086], [7.49, 4.686, 15.47], [3.791, 7.318, 13.578], [4.805, 9.402, 9.011], [7.857, 9.764, 6.142], [9.131, 3.256, 9.546], [2.216, 7.631, 13.535], [8.753, 5.523, 8.013], [1.642, 5.239, 5.6], [2.753, 1.801, 11.835], [5.622, 3.816, 6.335], [9.032, 7.354, 6.179], [8.516, 5.862, 6.449], [7.736, 0.511, 11.778], [4.952, 2.414, 6.684], [0.102, 0.277, 11.714], [9.152, 8.893, 6.607], [4.192, 6.049, 6.178], [2.104, 0.169, 5.534], [2.278, 7.878, 5.493], [9.487, 4.816, 5.588], [2.842, 1.973, 10.234], [0.788, 9.398, 12.183], [5.515, 5.344, 6.851], [2.284, 7.912, 8.575], [5.141, 9.527, 10.576], [2.138, 6.531, 7.753], [2.01, 1.713, 7.722], [8.928, 10.352, 9.229], [0.74, 8.022, 13.005], [0.946, 6.311, 10.703], [7.722, 3.242, 10.321], [3.814, 0.082, 8.602], [1.738, 9.137, 7.678], [0.015, 5.399, 9.8], [9.182, 0.381, 12.526], [7.61, 2.927, 17.521], [3.796, 0.607, 12.258], [4.944, 9.947, 12.12], [0.465, 4.179, 6.013], [3.65, 2.209, 5.736], [4.594, 8.576, 12.935], [7.577, 9.455, 25.958], [2.33, 2.444, 25.975], [7.978, 7.621, 21.875], [2.33, 9.449, 25.963], [4.773, 5.941, 26.024], [2.523, 7.608, 21.892], [6.202, 2.444, 24.484], [10.017, 2.448, 26.021], [7.577, 2.452, 25.951], [0.957, 9.45, 24.491], [10.019, 5.951, 26.015], [8.966, 5.928, 21.761], [1.209, 9.401, 22.334], [9.018, 9.454, 22.17], [1.064, 2.592, 22.419], [5.14, 2.55, 20.61], [7.906, 4.281, 21.896], [2.329, 5.951, 25.974], [4.773, 2.439, 26.019], [0.959, 2.451, 24.5], [2.559, 4.292, 21.873], [3.604, 2.478, 22.108], [10.342, 4.199, 24.206], [5.255, 9.446, 20.617], [2.366, 7.697, 24.011], [3.237, 9.595, 18.23], [6.452, 9.555, 22.272], [3.949, 4.254, 20.32], [7.614, 7.699, 24.006], [7.376, 7.722, 18.513], [10.34, 7.7, 24.2], [3.804, 6.004, 22.073], [2.369, 4.202, 24.018], [8.872, 7.7, 25.588], [3.621, 0.692, 25.596], [7.848, 0.716, 21.914], [6.528, 4.23, 20.447], [7.615, 4.207, 24.002], [2.743, 0.61, 21.931], [4.772, 9.442, 26.022], [1.32, 5.926, 22.334], [10.018, 9.45, 26.014], [8.868, 0.699, 25.585], [7.612, 0.7, 24.0], [6.501, 2.389, 22.309], [6.487, 7.609, 20.496], [10.341, 0.702, 24.201], [5.086, 0.692, 24.2], [5.093, 4.798, 16.349], [8.869, 8.21, 19.953], [5.091, 4.196, 24.209], [3.621, 7.691, 25.597], [6.483, 5.915, 22.359], [5.232, 5.858, 20.597], [8.869, 4.199, 25.588], [10.403, 9.508, 20.686], [6.203, 9.445, 24.489], [9.14, 2.468, 22.299], [5.355, 2.304, 18.662], [0.382, 2.014, 18.238], [2.365, 0.704, 24.012], [5.089, 7.693, 24.206], [5.578, 0.537, 16.485], [7.579, 5.95, 25.968], [1.181, 0.844, 20.633], [0.96, 5.95, 24.497], [6.208, 5.946, 24.494], [3.624, 4.192, 25.602], [6.594, 0.944, 18.15], [3.758, 9.294, 22.076], [4.269, 7.122, 15.142], [1.351, 8.03, 20.186], [4.979, 6.41, 16.708], [8.397, 4.285, 16.799], [0.707, 3.936, 15.025], [10.297, 8.12, 14.331], [0.441, 0.308, 16.022], [8.573, 0.549, 17.5], [4.362, 2.277, 14.671], [10.321, 0.581, 17.549], [6.67, 0.732, 20.27], [5.754, 6.312, 18.535], [3.986, 1.094, 15.81], [3.463, 6.628, 17.629], [9.838, 3.249, 16.207], [6.276, 9.382, 18.61], [1.412, 2.447, 14.731], [10.204, 7.454, 16.102], [8.293, 5.531, 18.002], [8.866, 8.18, 17.083], [1.242, 7.726, 17.087], [2.49, 8.095, 18.577], [0.365, 9.77, 18.57], [4.154, 0.651, 20.481], [10.603, 4.46, 13.548], [9.26, 3.449, 20.14], [7.186, 4.768, 10.708], [6.483, 7.291, 16.501], [1.954, 4.957, 15.532], [2.982, 1.748, 16.994], [9.343, 0.86, 20.395], [3.887, 7.666, 20.088], [1.256, 3.523, 20.286], [3.225, 10.28, 15.054], [9.909, 5.647, 16.013], [10.479, 2.437, 20.878]]}, "run_times": ["melt and quench of 2 cells with the learned potential PET-MAD, 64 runs (178 atoms): 2,289 to 5,426 s each on 4 vCPUs (AMD EPYC, Intel Xeon).", "r²SCAN relaxation, 127 runs (178 atoms): 216 to 880 s each on 16 vCPUs (AMD EPYC, Intel Xeon).", "HSE06 single point, 4 runs (178 atoms): 954 to 1,669 s each on 16 vCPUs (AMD EPYC, Intel Xeon)."]}